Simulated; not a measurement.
{"conductor": "RhAl (CsCl type)", "boundary": "Σ3 (11-1)/(-1-15)[1-10] asymmetric tilt boundary", "disorientation_deg": 60.0, "series": ["The resistance of grain boundaries in RhAl (CsCl type): the misorientation of the (111) twin, on other planes through [1-10]", "The resistance of the Σ3 (11-1)/(-1-15)[1-10] asymmetric tilt boundary in cubic conductors"], "method": "Landauer transmission at zero bias between two semi-infinite perfect crystals, from plane-wave PAW DFT in our DFT code, in r²SCAN, PBEsol and LAK (the meta-GGA of Lebeda, Aschebrock and Kümmel), all on one structure. The junction's potential comes from a slab of 344 atoms, with about 15 Å or more of each crystal, k-points that span 38 Å or more, a Gaussian smearing of 0.1 eV and no search for lower electronic states. In r²SCAN and PBEsol the program then solved that slab again with Fermi–Dirac occupations at 300 K, on k-points that it chose for an error of 1% in the resistance (168 inequivalent ones in r²SCAN, where the table of runs counts the first run's). Each crystal's potential comes from a bulk run of its own. The plane waves fade out smoothly around 450 eV in r²SCAN, 360 eV in PBEsol and 570 eV in LAK. The conductance per area, G, is averaged over the electrons' energies at 300 K, with the atoms at rest, and is summed over 503 inequivalent k-points in r²SCAN, which the program refined. With G₁ and G₂ the perfect crystals' ballistic conductances, the specific resistance is 1/G − (1/G₁ + 1/G₂)/2, a formula that takes the arriving electrons' directions to be randomised. 1 fΩ m² is 10⁻¹⁵ Ω m². In LAK we left out the program's second self-consistent run, at 300 K and on refined k-points.", "structure_found_by": "The clean boundary is flat, ordered and at 0 K. 3,536 trials on interatomic potentials, ranked by the learned potential PET-MAD, proposed its forms, at the crystal's own composition. r²SCAN relaxed the best in a periodic bicrystal, whose boundaries are about 14 Å apart, and this is the lowest that ended soundly, or the simplest that ties with it. It was then set between two perfect crystals at r²SCAN's lattice, which were held at the offset of that bicrystal's grains, and r²SCAN relaxed the 20 Å between them again, in a slab with about 7 Å or more of each.", "tests": "On 15 ordered grain boundaries in 11 conductors, 25 Å of each crystal in the slab changed the resistance by at most 0.5%. Relaxing a region about 10 Å thicker around each of those boundaries changed its resistance by at most 2%. As a second code, SIESTA with TBtrans repeated 200 of our smaller ordered boundaries in PBEsol, on the same structures and by the same formula. Of those, 95 had a guest, and 183 were drawn at random. It gave no result on 2 more. Our DFT code's whole resistance differed from SIESTA's by a median 1.3%, and by at most 20%.", "lab_check": "We found no usable measurement of the resistance of a boundary or fault in such a compound. On elemental metals' clean boundaries this method missed its lab check, as in earlier studies, since real polycrystals resisted up to several times as much.", "doubts": ["Some of these results are doubtful; see the notes after them."], "results": {"r²SCAN": {"specific_resistance_fOhm_m2": 3.97, "conductance_per_fOhm_m2": 0.1598, "perfect_crystal's_ballistic_conductance_per_fOhm_m2": {"lower grain": 0.42, "upper grain": 0.456}, "percent_of_channels_reflected": {"lower grain": 61.9, "upper grain": 65.0}, "percent_that_must_reflect_for_want_of_a_channel_at_the_same_wavevector_of_this_cell": {"lower grain": 2.0, "upper grain": 10.0}, "program's_estimate_of_the_k_sum's_error_in_the_conductance_percent": 0.7}, "PBEsol": {"specific_resistance_fOhm_m2": 3.81, "conductance_per_fOhm_m2": 0.1654, "perfect_crystal's_ballistic_conductance_per_fOhm_m2": {"lower grain": 0.43, "upper grain": 0.467}, "percent_of_channels_reflected": {"lower grain": 61.5, "upper grain": 64.6}, "percent_that_must_reflect_for_want_of_a_channel_at_the_same_wavevector_of_this_cell": {"lower grain": 2.0, "upper grain": 10.0}, "program's_estimate_of_the_k_sum's_error_in_the_conductance_percent": 0.7}, "LAK": {"specific_resistance_fOhm_m2": 4.28, "conductance_per_fOhm_m2": 0.1504, "perfect_crystal's_ballistic_conductance_per_fOhm_m2": {"lower grain": 0.406, "upper grain": 0.441}, "percent_of_channels_reflected": {"lower grain": 62.9, "upper grain": 65.9}, "percent_that_must_reflect_for_want_of_a_channel_at_the_same_wavevector_of_this_cell": {"lower grain": 3.0, "upper grain": 10.0}, "program's_estimate_of_the_k_sum's_error_in_the_conductance_percent": 0.9}}, "range_across_methods_as_percent_of_their_mean": 11.7, "resistivity_that_one_such_boundary_across_a_line_every_10_nm_would_add_uOhm_cm": {"r²SCAN": 39.7, "PBEsol": 38.1, "LAK": 42.8}, "copper_calculated_likewise": {"boundary": "Σ5 (210)[001] symmetric tilt boundary", "specific_resistance_fOhm_m2": {"r²SCAN": 0.142, "PBEsol": 0.14, "LAK": 0.146}, "this_boundary's_over_that": {"r²SCAN": 28, "PBEsol": 27, "LAK": 29}}, "the_boundary": {"about": "In r²SCAN, for the clean boundary in the periodic bicrystal. A bond joins unlike atoms within 3.22 Å. An atom is disturbed if its neighbours lie, as a root mean square, over a tenth of the shortest bond from their places in either grain.", "lattice_constants_A": [2.979, 2.979, 2.979], "energy_J_m2": 1.061, "excess_volume_A3_per_A2": 0.32, "repeat's_area_A2": 92.2, "the_boundary's_plane_is": "no mirror or glide plane", "disturbed_atoms_per_nm2": 38.0, "net_bonds_missing_per_nm2": 16.3, "shortest_distances_A": {"bicrystal": {"Al–Al": 2.67, "Al–Rh": 2.45, "Rh–Rh": 2.71}, "bulk": {"Al–Al": 2.98, "Al–Rh": 2.58, "Rh–Rh": 2.98}}}, "its_electrons": {"method": "r²SCAN", "percent_reflected_at_0.15_eV_below_the_Fermi_level_at_it_and_0.15_eV_above": [64, 64, 64], "least_and_most_Bader_charge_e": {"between_the_crystals": {"Al": [1.76, 2.16], "Rh": [-2.84, -1.43]}, "in_the_lower_crystal": {"Al": 2.15, "Rh": -2.15}}}, "structure": {"repeat_in_the_plane_A": [[8.4246, 0.0, 0.0], [-2.1061, 10.9439, 0.0]], "lower_crystal": {"fills_the_heights_below_A": 4.333, "vectors_A": [[-2.1061, -3.648, 0.0], [4.2123, 0.0, 0.0], [-2.1061, -1.216, 1.7197]], "atoms_A": [["Rh", 5.265, 9.12, 7.343], ["Al", 5.265, 6.688, 8.202]]}, "atoms_between_A": [["Al", 1.053, 9.122, 4.752], ["Al", 5.265, 9.123, 4.753], ["Al", -1.053, 5.47, 4.752], ["Al", 3.159, 5.471, 4.753], ["Al", 5.266, 1.824, 4.755], ["Al", 1.052, 1.824, 4.758], ["Rh", -1.055, 10.338, 5.62], ["Rh", 3.161, 10.339, 5.62], ["Rh", 5.265, 6.69, 5.612], ["Rh", 1.053, 6.688, 5.613], ["Rh", 3.16, 3.04, 5.622], ["Rh", 7.371, 3.039, 5.62], ["Al", -1.052, 7.906, 6.474], ["Al", 3.158, 7.906, 6.474], ["Al", 5.265, 4.253, 6.477], ["Al", 1.053, 4.252, 6.477], ["Al", 3.158, 0.612, 6.476], ["Al", 7.373, 0.613, 6.488], ["Rh", 1.053, 9.124, 7.323], ["Rh", 5.266, 9.124, 7.331], ["Rh", 3.161, 5.471, 7.325], ["Rh", -1.055, 5.472, 7.322], ["Rh", 1.053, 1.826, 7.339], ["Rh", 5.266, 1.826, 7.335], ["Al", 5.265, 6.688, 8.179], ["Al", 1.053, 6.686, 8.184], ["Al", -1.054, 10.344, 8.206], ["Al", 3.162, 10.342, 8.203], ["Al", 7.374, 3.039, 8.22], ["Al", 3.156, 3.043, 8.224], ["Rh", 3.152, 7.904, 9.03], ["Rh", -1.047, 7.907, 9.03], ["Rh", 3.157, 0.611, 9.033], ["Rh", 1.045, 4.258, 9.03], ["Rh", 5.273, 4.254, 9.035], ["Rh", 7.376, 0.619, 9.058], ["Al", 1.055, 9.122, 9.906], ["Al", 5.268, 9.123, 9.91], ["Al", -1.055, 5.465, 9.919], ["Al", 3.157, 5.467, 9.922], ["Al", 5.266, 1.834, 9.924], ["Al", 1.053, 1.841, 9.963], ["Rh", 5.265, 6.676, 10.7], ["Rh", 1.048, 6.667, 10.722], ["Rh", 3.169, 10.339, 10.744], ["Rh", 3.151, 3.067, 10.746], ["Rh", -1.054, 10.356, 10.762], ["Rh", 7.38, 3.056, 10.786], ["Al", 3.15, 0.6, 11.616], ["Al", -1.052, 7.901, 11.64], ["Al", 3.169, 7.895, 11.643], ["Al", 5.242, 4.257, 11.649], ["Al", 1.06, 4.269, 11.66], ["Al", 7.39, 0.616, 11.736], ["Rh", 1.062, 9.099, 12.38], ["Rh", 5.278, 9.093, 12.387], ["Rh", 5.235, 1.832, 12.409], ["Rh", -1.035, 5.478, 12.481], ["Rh", 3.118, 5.501, 12.492], ["Rh", 1.082, 1.942, 12.531], ["Al", 5.271, 6.652, 13.274], ["Al", 1.055, 6.68, 13.298], ["Al", 3.186, 10.469, 13.371], ["Al", -1.023, 10.473, 13.378], ["Al", 7.256, 2.779, 13.515], ["Al", 3.276, 1.933, 13.959], ["Rh", 5.235, 4.19, 14.099], ["Rh", -1.018, 8.045, 14.212], ["Rh", 3.173, 8.066, 14.215], ["Al", 1.206, 3.761, 14.456], ["Rh", 1.094, 10.199, 14.868], ["Rh", 5.313, 10.153, 14.879], ["Al", 7.308, 5.624, 15.037], ["Al", 3.272, 5.672, 15.059], ["Rh", 5.338, 1.296, 15.342], ["Rh", 1.114, 1.278, 15.355], ["Al", 1.089, 7.811, 15.713], ["Al", 5.3, 7.8, 15.713], ["Rh", 7.432, 3.312, 15.955], ["Rh", 3.234, 3.343, 16.001], ["Al", 3.202, 9.813, 16.208], ["Al", -1.009, 9.783, 16.214], ["Rh", 1.099, 5.342, 16.502], ["Rh", 5.303, 5.334, 16.632], ["Al", 7.427, 0.889, 16.741], ["Al", 3.22, 0.899, 16.754], ["Rh", -1.005, 7.341, 17.109], ["Rh", 3.193, 7.354, 17.114], ["Al", 5.337, 2.891, 17.331], ["Al", 1.1, 2.9, 17.338], ["Rh", 1.099, 9.4, 17.718], ["Rh", 5.31, 9.394, 17.72], ["Al", 7.428, 4.906, 17.948], ["Al", 3.19, 4.926, 17.977], ["Rh", 1.102, 0.47, 18.248], ["Rh", 5.316, 0.472, 18.253], ["Al", 1.095, 6.943, 18.523], ["Al", 5.311, 6.948, 18.539], ["Rh", 3.205, 2.483, 18.839], ["Rh", 7.426, 2.482, 18.841], ["Al", -1.006, 8.97, 19.098], ["Al", 3.205, 8.975, 19.102], ["Rh", 1.098, 4.507, 19.42], ["Rh", 5.314, 4.503, 19.438], ["Al", 7.421, 0.064, 19.678], ["Al", 3.208, 0.066, 19.679], ["Rh", -1.002, 6.536, 19.978], ["Rh", 3.201, 6.54, 19.984], ["Al", 5.314, 2.082, 20.249], ["Al", 1.103, 2.078, 20.249], ["Rh", 5.313, 8.562, 20.558], ["Rh", 1.1, 8.564, 20.558], ["Al", 7.417, 4.096, 20.833], ["Al", 3.209, 4.097, 20.834], ["Rh", -1.005, 10.588, 21.119], ["Rh", 3.207, 10.59, 21.122], ["Al", 1.099, 6.127, 21.406], ["Al", 5.313, 6.125, 21.405], ["Rh", 7.421, 1.665, 21.706], ["Rh", 3.206, 1.665, 21.704], ["Al", -1.006, 8.153, 21.978], ["Al", 3.206, 8.156, 21.981], ["Rh", 5.313, 3.689, 22.286], ["Rh", 1.1, 3.691, 22.282], ["Al", 5.313, 10.179, 22.554], ["Al", 1.1, 10.179, 22.554], ["Rh", 3.205, 5.721, 22.844], ["Rh", -1.005, 5.72, 22.843], ["Al", 5.313, 1.259, 23.13], ["Al", 1.101, 1.259, 23.131], ["Rh", 1.1, 7.746, 23.416], ["Rh", 5.313, 7.745, 23.414], ["Al", 3.206, 3.284, 23.707], ["Al", 7.419, 3.284, 23.707], ["Rh", -1.006, 9.77, 23.989], ["Rh", 3.207, 9.771, 23.99], ["Al", 1.1, 5.312, 24.28], ["Al", 5.312, 5.312, 24.279]], "upper_crystal": {"fills_the_heights_above_A": 24.425, "vectors_A": [[-4.2123, 0.0, 0.0], [2.1061, -10.9439, 0.0], [-2.1061, 2.0266, 0.5732]], "atoms_A": [["Rh", 1.1, 8.55, 20.555], ["Al", 1.1, 6.118, 21.415]]}}, "notes_on_the_results": {"doubts": ["In r²SCAN, PBEsol and LAK: a crystal's potential in the slab strays from its bulk's by over 0.15 eV somewhere, so the slab may be too short."]}, "run_times": ["r²SCAN relaxation between two leads, in our DFT code (234 atoms): 18 s on one H200.", "r²SCAN transmission in our DFT code (344 atoms): 6,760 s on one H200.", "PBEsol transmission in our DFT code (344 atoms): 1,752 s on one H200.", "transmission in our DFT code, with no result as it passed its time limit: 7,204 s on one H200.", "LAK transmission in our DFT code, in which at least one calculation stopped for want of memory (344 atoms): 1,056 s on 32 vCPUs (AMD EPYC).", "LAK transmission in our DFT code (344 atoms): 649 s on one H200."]}